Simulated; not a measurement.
{"formula": "Pd4GeSi", "space_group": "Pnma", "property": "Bader charges", "method": {"name": "r²SCAN, with Bader's analysis of the density", "program": "our DFT code", "known_error": "In our tests on over 100 crystals, our DFT code's and VASP's mean charges of an element differed by 0.01 e in the median, and by about 0.3 e at most, in perchlorates, where our DFT code's match a calculation with all the electrons."}, "notes": ["Sites are numbered by element in the order of the structure's list, and are given only where an element's atoms differ by 0.05 e or more.", "A Bader charge is not an oxidation state: in a salt it's usually smaller, and in an alloy it also counts how the atoms share the space.", "Our own script averages the atoms' charges, and gives any maximum of the density on a bond between two like atoms of a non-metal or metalloid to those atoms.", "Electrons between the atoms, as in an electride, count as an atom's unless the density has a maximum there."], "structure": {"cell": {"a": 6.539, "b": 3.516, "c": 15.275}, "sites": [["Pd", "4c", 0.0095, 0.25, 0.0688], ["Pd", "4c", 0.0675, 0.25, 0.7882], ["Pd", "4c", 0.1109, 0.25, 0.3458], ["Pd", "4c", 0.1371, 0.25, 0.5473], ["Ge", "4c", 0.2447, 0.25, 0.1914], ["Si", "4c", 0.2524, 0.25, 0.9405]], "relaxed_in": "r²SCAN", "starting_structure": "a calculated one from the Alexandria database"}, "values": {"mean_charges_e": {"Pd": -0.31, "Ge": 0.41, "Si": 0.83}, "charges_of_unlike_sites_e": {"Pd1": -0.41, "Pd2": -0.2, "Pd3": -0.38, "Pd4": -0.26}, "mean_basin_volumes_Å3": {"Pd": 16.0, "Ge": 13.8, "Si": 10.1}}, "ground_state": {"method": "r²SCAN", "program": "our DFT code", "energy_above_hull_meV_per_atom": 2, "magnetic_order": "none"}, "run_times": {"this_property": ["Our DFT code, r²SCAN single point with Bader charges (24 atoms, 288 k-points): 75 s on 16 vCPUs (Intel Xeon)."]}}